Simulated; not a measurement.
{"material": "La₀.₅Y₀.₅LuO₃/PbZr₀.₂₅Sn₀.₇₅O₃ on PbZr₀.₂₅Sn₀.₇₅O₃(001)", "family": "junctions of perovskite oxides", "design": {"substrate": "PbZr0.25Sn0.75O3", "face": "001", "first": "La0.5Y0.5LuO3", "second": "PbZr0.25Sn0.75O3"}, "junction": "La₀.₅Y₀.₅LuO₃/PbZr₀.₂₅Sn₀.₇₅O₃ on PbZr₀.₂₅Sn₀.₇₅O₃(001)", "structure": "perovskite", "substrate": "PbZr₀.₂₅Sn₀.₇₅O₃", "face": "(001)", "method": {"program": "dft", "version": "0.2.0 for most permittivities and relaxations of superlattices for the spin–orbit shift of a valence edge with Lu 4f", "settings": "PAW at 520 eV. Each layer is relaxed in r²SCAN as a strained bulk crystal. Its band edges are those of a dielectric-dependent hybrid, which is PBE0 with its share of exact exchange set once to the inverse of the layer's electronic permittivity in r²SCAN. r²SCAN adds the shifts from a finer k-mesh and from spin–orbit coupling. The potentials at the atoms of an r²SCAN superlattice line up the two layers, whose middles are held while the interfaces relax, and the barriers are the mean of its two interfaces'. Its mesh is 2×2×2 wherever r²SCAN's shifts on that are within 0.02 eV of those on the hybrids' usual mesh."}, "check_against_measurements": {"summary": "The barrier for holes was compared with five measured junctions (Schafranek et al., 2011; Treske et al., 2015; Baniecki et al., 2017; Kim et al., 2019; Hoffmann et al., 2026), which are too few for a verdict. Two of the five are photoemission values that their authors think 0.3 and 0.4 eV too small, and two more junctions were left out since laboratories disagree. Its mean error was 0.58 eV in a value, more than the measured values' mean size of 0.34 eV, and 0.43 eV in a change between two junctions, which beats predicting no change (0.73 eV) only through one of the five. Two barriers calculated as 1.1 eV were measured as 0.16 and 0.30 eV, and one calculated as −0.54 eV as 0.15 eV. HSE06, which hadn't been chosen beforehand, did better on the same five, with 0.37 eV in a value and 0.16 eV in a change. The barrier for electrons did worse than predicting no change, with a mean error of 1.2 eV on six junctions, whose values were derived from valence offsets and gaps, or from tunnelling fits that their authors call underestimates (Kim et al., 2017 and 2019; Cho et al., 2021). Alloys and the gaps are unchecked.", "properties": {"barrier for holes": {"bar": "missed, with too few cases, an error in a change of 0.43 eV, against a bar of 0.35 and 0.73 for predicting no change, and an error in a value of 0.58 eV, against a bar of 0.17", "least_change_taken_as_resolved": "0.75 eV"}}, "failed": {"barrier for electrons": "an error in a change of 0.83 eV, against a bar of 0.13 and 0.27 for predicting no change"}}, "warnings": "An alloy is one small ordered cell, the interfaces are undoped, and the atoms don't vibrate. Whether a layer could be grown, or would relax its strain, separate or take another structure, is untested. Each bulk layer keeps a centre of inversion, so a ferroelectric is calculated unpolarised. The superlattice's free planes can polarise. In five junctions with a titanate, barring their moves in the plane changed the r²SCAN line-up by up to 0.05 eV. Relaxed in the DFT code's r²SCAN, eleven alloys' lattice constants lay from 0.1% below to 0.8% above the interpolated ones, so an alloy's strains can be out by that much. Two B cations in equal amounts are in rock-salt order, whose gap may be far from a random alloy's. The layers share an AO plane at one interface and a BO₂ plane at the other, and the barriers are the mean of the two. Those planes leave no charge even where the cations' valences differ, so any electron gas is left out.", "definitions": "The barrier for electrons is the second layer's conduction edge less the first's, and that for holes is the first's valence edge less the second's. Of the four methods, the last is the result. The substrate only sets the lattice in the plane. Strain is positive under tension, against a lattice that in an alloy is interpolated linearly between calculated ones.", "barriers_from_the_first_layer_into_the_second_eV": {"r²SCAN": {"electrons": -2.01, "holes": 0.448}, "HSE06": {"electrons": -2.189, "holes": -0.011}, "dielectric-dependent hybrid": {"electrons": -2.343, "holes": -0.277}, "that hybrid with spin–orbit coupling": {"electrons": -2.576, "holes": -0.23}}, "calculated_alignment": "straddling (type I)", "layers": [{"material": "La₀.₅Y₀.₅LuO₃", "is_an_ordered_model_of_an_alloy": true, "strains_along_the_cell_vectors_in_the_plane_percent": [-0.91, -0.91], "principal_strains_in_the_plane_percent": [-0.91, -0.91], "strain_along_the_growth_percent": 1.39, "mean_bonds_A": {"Lu–O": 2.205}, "warning": "The check against measurements took every spin–orbit shift from r²SCAN, so it doesn't test this layer's valence edge's, which is the hybrid's own.", "spin_orbit_shift_of_the_valence_edge": {"method": "the dielectric-dependent hybrid, in the DFT code's", "k_mesh": [2, 2, 2], "eV": 0.032}, "mean_B_O_B_angles_degrees": {"in the plane": 139.2, "across the plane": 136.4}, "electronic_permittivity_r2scan": 4.25, "share_of_exact_exchange": 0.235, "orbitals_of_the_edges_r2scan": {"valence": {"O 2p": 0.719, "Lu 5p": 0.008, "Lu 4f": 0.271}, "conduction": {"O 2s": 0.005, "O 2p": 0.047, "Lu 5d": 0.277, "La 5d": 0.172, "La 4f": 0.416, "Y 4d": 0.082}}, "gap_eV": {"r²SCAN": 4.727, "HSE06": 6.062, "dielectric-dependent hybrid": 6.64, "that hybrid with spin–orbit coupling": 6.595}, "structure_before_relaxing_A": {"symbols": ["O", "O", "O", "O", "O", "O", "O", "O", "O", "O", "O", "O", "Lu", "Lu", "Lu", "Lu", "La", "Y", "La", "Y"], "cell": [[5.781, 0.0, 0.0], [0.0, 5.781, 0.0], [0.0, 0.0, 8.296304]], "positions": [[1.300725, 1.589775, -0.207396], [4.191225, 1.300725, 0.207396], [1.589775, 4.480275, -0.207396], [4.480275, 4.191225, 0.207396], [0.289067, 0.0, 2.074076], [2.601433, 2.8905, 2.074076], [1.300725, 1.589775, 4.355548], [4.191225, 1.300725, 3.940756], [1.589775, 4.480275, 4.355548], [4.480275, 4.191225, 3.940756], [-0.289067, 0.0, 6.222228], [3.179567, 2.8905, 6.222228], [0.0, 0.0, 0.0], [2.8905, 2.8905, 0.0], [0.0, 0.0, 4.148152], [2.8905, 2.8905, 4.148152], [2.8905, 0.0, 2.074076], [0.0, 2.8905, 2.074076], [2.8905, 0.0, 6.222228], [0.0, 2.8905, 6.222228]]}, "structure_after_relaxing_A": {"symbols": ["O", "O", "O", "O", "O", "O", "O", "O", "O", "O", "O", "O", "Lu", "Lu", "Lu", "Lu", "La", "Y", "La", "Y"], "cell": [[5.781, 0.0, 0.0], [0.0, 5.781, 0.0], [0.0, 0.0, 8.365926]], "positions": [[1.096257, 1.801457, 7.733854], [4.01143, 1.124587, 0.550286], [1.76957, 4.656413, 7.81564], [4.684743, 3.979543, 0.632072], [0.671088, 0.420534, 2.091482], [2.053697, 3.163748, 2.091482], [1.096257, 1.801457, 4.815035], [4.01143, 1.124587, 3.632677], [1.76957, 4.656413, 4.733249], [4.684743, 3.979543, 3.550891], [5.109912, -0.420534, 6.274445], [3.727303, 2.617252, 6.274445], [0.0, -0.0, -0.0], [2.8905, 2.8905, -0.0], [0.0, -0.0, 4.182963], [2.8905, 2.8905, 4.182963], [2.956685, -0.28115, 2.091482], [-0.112113, 2.607125, 2.091482], [2.824315, 0.28115, 6.274445], [0.112113, 3.173875, 6.274445]]}}, {"material": "PbZr₀.₂₅Sn₀.₇₅O₃", "is_an_ordered_model_of_an_alloy": true, "strains_along_the_cell_vectors_in_the_plane_percent": [0.0, 0.0], "principal_strains_in_the_plane_percent": [0.0, 0.0], "strain_along_the_growth_percent": -0.15, "mean_bonds_A": {"Zr–O": 2.092, "Sn–O": 2.068}, "mean_B_O_B_angles_degrees": {"in the plane": 160.4, "across the plane": 159.6}, "electronic_permittivity_r2scan": 5.63, "share_of_exact_exchange": 0.178, "orbitals_of_the_edges_r2scan": {"valence": {"O 2p": 0.768, "Pb 6s": 0.219}, "conduction": {"O 2s": 0.156, "O 2p": 0.237, "Zr 4d": 0.027, "Sn 5s": 0.247, "Pb 6s": 0.013, "Pb 6p": 0.317}}, "gap_eV": {"r²SCAN": 3.164, "HSE06": 3.862, "dielectric-dependent hybrid": 4.02, "that hybrid with spin–orbit coupling": 3.789}, "structure_before_relaxing_A": {"symbols": ["O", "O", "O", "O", "O", "O", "O", "O", "O", "O", "O", "O", "Zr", "Sn", "Sn", "Sn", "Pb", "Pb", "Pb", "Pb"], "cell": [[5.781, 0.0, 0.0], [0.0, 5.781, 0.0], [0.0, 0.0, 8.175]], "positions": [[1.300725, 1.589775, -0.204389], [4.191225, 1.300725, 0.204389], [1.589775, 4.480275, -0.204389], [4.480275, 4.191225, 0.204389], [0.28903, 0.0, 2.04375], [2.60147, 2.8905, 2.04375], [1.300725, 1.589775, 4.291889], [4.191225, 1.300725, 3.883111], [1.589775, 4.480275, 4.291889], [4.480275, 4.191225, 3.883111], [-0.28903, 0.0, 6.13125], [3.17953, 2.8905, 6.13125], [0.0, 0.0, 0.0], [2.8905, 2.8905, 0.0], [0.0, 0.0, 4.0875], [2.8905, 2.8905, 4.0875], [2.8905, 0.0, 2.04375], [0.0, 2.8905, 2.04375], [2.8905, 0.0, 6.13125], [0.0, 2.8905, 6.13125]]}, "structure_after_relaxing_A": {"symbols": ["O", "O", "O", "O", "O", "O", "O", "O", "O", "O", "O", "O", "Zr", "Sn", "Sn", "Sn", "Pb", "Pb", "Pb", "Pb"], "cell": [[5.781, 0.0, 0.0], [0.0, 5.781, 0.0], [-0.004229, 0.02004, 8.162433]], "positions": [[1.322289, 1.609716, 7.894607], [4.182567, 1.321079, 0.269578], [1.594204, 4.479961, 7.892855], [4.454482, 4.191324, 0.267826], [0.338523, 0.023954, 2.068426], [2.499179, 2.953957, 2.05636], [1.27629, 1.623395, 4.369636], [4.162494, 1.290818, 3.782152], [1.614277, 4.510223, 4.380281], [4.500481, 4.177646, 3.792797], [5.438248, -0.003913, 6.094008], [3.277592, 2.847083, 6.106073], [0.0, 0.0, -0.0], [2.8905, 2.8905, -0.0], [-0.002114, 0.01002, 4.081217], [2.888386, 2.90052, 4.081217], [2.934814, -0.08079, 2.049847], [-0.03885, 2.828972, 2.05592], [2.841958, 0.10083, 6.112586], [0.034621, 2.972068, 6.106514]]}}], "superlattice": {"thicknesses_A": {"La₀.₅Y₀.₅LuO₃": 23.0, "PbZr₀.₂₅Sn₀.₇₅O₃": 26.5}, "atoms_held": [1, 3, 6, 8, 11, 14, 17, 20, 23, 26, 29, 31, 34, 36, 39, 42, 45, 48, 51, 53, 56, 59, 63, 66, 70, 73, 76, 79, 82, 85, 89, 92, 95, 98, 102, 105, 108, 111, 115, 118], "structure_before_relaxing_A": {"symbols": ["O", "O", "O", "O", "O", "O", "O", "O", "O", "O", "O", "O", "O", "O", "O", "O", "O", "O", "O", "O", "O", "O", "O", "O", "O", "O", "O", "O", "O", "O", "O", "O", "O", "Lu", "Lu", "Lu", "Lu", "Lu", "Lu", "Lu", "Lu", "Lu", "Lu", "Lu", "La", "La", "La", "Y", "Y", "Y", "La", "La", "Y", "Y", "Y", "O", "O", "O", "O", "O", "O", "O", "O", "O", "O", "O", "O", "O", "O", "O", "O", "O", "O", "O", "O", "O", "O", "O", "O", "O", "O", "O", "O", "O", "O", "O", "O", "O", "O", "O", "O", "O", "O", "O", "Zr", "Zr", "Zr", "Sn", "Sn", "Sn", "Sn", "Sn", "Sn", "Sn", "Sn", "Sn", "Sn", "Pb", "Pb", "Pb", "Pb", "Pb", "Pb", "Pb", "Pb", "Pb", "Pb", "Pb", "Pb", "Pb"], "cell": [[5.781, 0.0, 0.0], [0.0, 5.781, 0.0], [-0.013744, 0.06513, 49.534204]], "positions": [[1.082513, 1.866587, 48.902132], [1.096257, 1.801457, 7.733854], [1.096257, 1.801457, 16.09978], [4.01143, 1.124587, 8.916212], [4.01143, 1.124587, 17.282138], [1.755826, 4.721543, 48.983918], [1.76957, 4.656413, 7.81564], [1.76957, 4.656413, 16.181566], [4.684743, 3.979543, 8.997998], [4.684743, 3.979543, 17.363924], [0.671088, 0.420534, 2.091482], [0.671088, 0.420534, 10.457408], [0.671088, 0.420534, 18.823334], [2.053697, 3.163748, 2.091482], [2.053697, 3.163748, 10.457408], [2.053697, 3.163748, 18.823334], [1.096257, 1.801457, 4.815035], [1.096257, 1.801457, 13.180961], [1.096257, 1.801457, 21.546887], [4.01143, 1.124587, 3.632677], [4.01143, 1.124587, 11.998603], [4.01143, 1.124587, 20.364529], [1.76957, 4.656413, 4.733249], [1.76957, 4.656413, 13.099175], [1.76957, 4.656413, 21.465101], [4.684743, 3.979543, 3.550891], [4.684743, 3.979543, 11.916817], [4.684743, 3.979543, 20.282743], [5.109912, 5.360466, 6.274445], [5.109912, 5.360466, 14.640371], [3.727303, 2.617252, 6.274445], [3.727303, 2.617252, 14.640371], [3.727303, 2.617252, 23.006297], [-0.0, 0.0, -0.0], [-0.0, 5.781, 8.365926], [-0.0, 5.781, 16.731852], [2.8905, 2.8905, 8.365926], [2.8905, 2.8905, 16.731852], [-0.0, 5.781, 4.182963], [-0.0, 5.781, 12.548889], [-0.0, 5.781, 20.914815], [2.8905, 2.8905, 4.182963], [2.8905, 2.8905, 12.548889], [2.8905, 2.8905, 20.914815], [2.956685, 5.49985, 2.091482], [2.956685, 5.49985, 10.457408], [2.956685, 5.49985, 18.823334], [5.668887, 2.607125, 2.091482], [5.668887, 2.607125, 10.457408], [5.668887, 2.607125, 18.823334], [2.824315, 0.28115, 6.274445], [2.824315, 0.28115, 14.640371], [0.112113, 3.173875, 6.274445], [0.112113, 3.173875, 14.640371], [0.112113, 3.173875, 23.006297], [1.325461, 1.594686, 24.779079], [1.321232, 1.614726, 32.941512], [1.317003, 1.634766, 41.103945], [4.18151, 1.326089, 25.316483], [4.177281, 1.346129, 33.478916], [4.173052, 1.366169, 41.641349], [4.182567, 1.321079, 0.269578], [1.597376, 4.464931, 24.777327], [1.593147, 4.484971, 32.93976], [1.588918, 4.505011, 41.102193], [4.453425, 4.196334, 25.314731], [4.449196, 4.216374, 33.477164], [4.444967, 4.236414, 41.639597], [4.454482, 4.191324, 0.267826], [0.337466, 5.809964, 27.115331], [0.333237, 0.049004, 35.277764], [0.329008, 0.069044, 43.440197], [2.498122, 2.958967, 27.103265], [2.493893, 2.979007, 35.265698], [2.489664, 2.999047, 43.428131], [1.275233, 1.628405, 29.416541], [1.271004, 1.648445, 37.578974], [1.266775, 1.668485, 45.741407], [4.161437, 1.295828, 28.829057], [4.157208, 1.315868, 36.99149], [4.152979, 1.335908, 45.153923], [1.61322, 4.515233, 29.427186], [1.608991, 4.535273, 37.589619], [1.604762, 4.555313, 45.752052], [4.499424, 4.182656, 28.839702], [4.495195, 4.202696, 37.002135], [4.490966, 4.222736, 45.164568], [5.44142, 5.762057, 22.97848], [5.437191, 5.782097, 31.140913], [5.432962, 5.802137, 39.303346], [5.428733, 5.822177, 47.465779], [3.276535, 2.852093, 31.152978], [3.272306, 2.872133, 39.315411], [3.268077, 2.892173, 47.477844], [-0.001057, 5.78601, 25.046905], [-0.005286, 5.80605, 33.209338], [-0.009515, 5.82609, 41.371771], [2.889443, 2.89551, 25.046905], [2.885214, 2.91555, 33.209338], [2.880985, 2.93559, 41.371771], [2.8905, 2.8905, -0.0], [-0.003171, 5.79603, 29.128122], [-0.0074, 5.81607, 37.290555], [-0.011629, 5.83611, 45.452988], [2.887329, 2.90553, 29.128122], [2.8831, 2.92557, 37.290555], [2.878871, 2.94561, 45.452988], [2.933757, 5.70522, 27.096752], [2.929528, 5.72526, 35.259185], [2.925299, 5.7453, 43.421618], [5.741093, 2.833982, 27.102825], [5.736864, 2.854022, 35.265258], [5.732635, 2.874062, 43.427691], [2.84513, 0.0858, 22.997058], [2.840901, 0.10584, 31.159491], [2.836672, 0.12588, 39.321924], [2.832443, 0.14592, 47.484357], [0.033564, 2.977078, 31.153419], [0.029335, 2.997118, 39.315852], [0.025106, 3.017158, 47.478285]]}, "structure_after_relaxing_A": {"symbols": ["O", "O", "O", "O", "O", "O", "O", "O", "O", "O", "O", "O", "O", "O", "O", "O", "O", "O", "O", "O", "O", "O", "O", "O", "O", "O", "O", "O", "O", "O", "O", "O", "O", "Lu", "Lu", "Lu", "Lu", "Lu", "Lu", "Lu", "Lu", "Lu", "Lu", "Lu", "La", "La", "La", "Y", "Y", "Y", "La", "La", "Y", "Y", "Y", "O", "O", "O", "O", "O", "O", "O", "O", "O", "O", "O", "O", "O", "O", "O", "O", "O", "O", "O", "O", "O", "O", "O", "O", "O", "O", "O", "O", "O", "O", "O", "O", "O", "O", "O", "O", "O", "O", "O", "Zr", "Zr", "Zr", "Sn", "Sn", "Sn", "Sn", "Sn", "Sn", "Sn", "Sn", "Sn", "Sn", "Pb", "Pb", "Pb", "Pb", "Pb", "Pb", "Pb", "Pb", "Pb", "Pb", "Pb", "Pb", "Pb"], "cell": [[5.781, 0.0, 0.0], [0.0, 5.781, 0.0], [-0.013744, 0.06513, 49.534204]], "positions": [[1.075951, 1.972463, 49.372909], [1.096257, 1.801457, 7.733854], [1.082252, 1.783335, 16.087772], [4.01143, 1.124587, 8.916212], [3.894188, 1.019912, 17.153806], [1.851172, 4.784303, 49.378527], [1.76957, 4.656413, 7.81564], [1.72032, 4.615778, 16.159801], [4.684743, 3.979543, 8.997998], [4.662078, 3.959104, 17.447389], [0.5788, 0.390259, 2.128761], [0.671088, 0.420534, 10.457408], [0.649463, 0.448595, 18.824305], [2.130142, 3.114492, 2.098768], [2.053697, 3.163748, 10.457408], [2.045836, 3.183932, 18.846807], [1.101428, 1.799132, 4.815442], [1.096257, 1.801457, 13.180961], [0.91169, 1.964676, 21.445904], [3.953808, 1.074069, 3.704602], [4.01143, 1.124587, 11.998603], [4.036533, 1.233148, 20.246865], [1.781001, 4.666086, 4.69225], [1.76957, 4.656413, 13.099175], [1.67933, 4.648121, 21.450096], [4.711119, 3.949218, 3.518309], [4.684743, 3.979543, 11.916817], [4.612782, 4.060889, 20.409171], [5.103473, 5.344402, 6.282408], [5.109912, 5.360466, 14.640371], [3.735267, 2.618403, 6.280403], [3.727303, 2.617252, 14.640371], [3.619271, 2.916329, 23.062741], [-0.005167, -0.028603, 0.033191], [0.0, 5.781, 8.365926], [-0.018944, 5.787817, 16.728737], [2.8905, 2.8905, 8.365926], [2.874697, 2.877126, 16.73367], [-0.028162, 5.773239, 4.209173], [0.0, 5.781, 12.548889], [-0.022352, 5.861024, 20.8946], [2.924895, 2.896707, 4.208647], [2.8905, 2.8905, 12.548889], [2.834342, 2.8675, 20.93955], [2.899267, 5.540512, 2.111452], [2.956685, 5.49985, 10.457408], [2.943163, 5.493597, 18.805554], [5.688455, 2.59182, 2.017795], [5.668887, 2.607125, 10.457408], [5.665384, 2.663861, 18.955266], [2.815713, 0.285262, 6.267662], [2.824315, 0.28115, 14.640371], [0.119837, 3.164406, 6.282352], [0.112113, 3.173875, 14.640371], [0.084125, 3.28816, 22.972723], [1.176985, 1.788454, 24.585388], [1.321232, 1.614726, 32.941512], [1.415868, 1.566543, 41.084713], [4.112459, 1.298336, 25.379697], [4.177281, 1.346129, 33.478916], [4.319061, 1.541102, 41.645588], [4.065022, 1.346475, 0.587688], [1.579203, 4.48377, 24.603416], [1.593147, 4.484971, 32.93976], [1.496703, 4.441932, 41.075297], [4.514791, 4.186965, 25.3955], [4.449196, 4.216374, 33.477164], [4.312913, 4.398558, 41.634691], [4.513496, 4.057617, 0.599097], [0.363684, 5.763975, 27.098326], [0.333237, 0.049004, 35.277764], [0.316507, 0.148227, 43.435152], [2.487771, 2.979422, 27.062792], [2.493893, 2.979007, 35.265698], [2.509301, 3.126239, 43.421783], [1.325926, 1.591313, 29.441185], [1.271004, 1.648445, 37.578974], [1.326346, 1.670942, 45.708294], [4.180792, 1.323221, 28.817044], [4.157208, 1.315868, 36.99149], [4.297475, 1.541274, 45.111544], [1.572389, 4.47788, 29.435136], [1.608991, 4.535273, 37.589619], [1.554724, 4.557816, 45.728903], [4.453981, 4.23914, 28.81348], [4.495195, 4.202696, 37.002135], [4.337914, 4.412983, 45.144488], [5.296069, 5.512628, 23.066629], [5.438817, 5.778574, 31.133947], [5.432962, 5.802137, 39.303346], [5.452075, 6.063272, 47.436799], [3.278961, 2.847329, 31.145285], [3.272306, 2.872133, 39.315411], [3.197155, 3.132207, 47.534924], [-0.034326, 5.897012, 25.032986], [-0.005286, 5.80605, 33.209338], [-0.007256, 5.846532, 41.370007], [2.914744, 2.928166, 25.00402], [2.885214, 2.91555, 33.209338], [2.876271, 2.955478, 41.368467], [2.832689, 2.91155, 0.086686], [0.010245, 5.820349, 29.11967], [-0.0074, 5.81607, 37.290555], [-0.017437, 5.860561, 45.441911], [2.881612, 2.911824, 29.112715], [2.8831, 2.92557, 37.290555], [2.876215, 2.960818, 45.455117], [2.975305, 5.718522, 27.146113], [2.929528, 5.72526, 35.259185], [2.927976, 5.658986, 43.419178], [5.730291, 2.969864, 27.097261], [5.736864, 2.854022, 35.265258], [5.686941, 2.826898, 43.424364], [2.818425, 0.095483, 22.988502], [2.844213, 0.125673, 31.159934], [2.836672, 0.12588, 39.321924], [2.826337, -0.097737, 47.433402], [0.047113, 2.993968, 31.165039], [0.029335, 2.997118, 39.315852], [0.021193, 2.781906, 47.444349]]}}, "run_times": ["r²SCAN relaxation of a strained layer in the DFT code, 4 runs (20 atoms): 58 to 114 s each on 16 vCPUs (AMD EPYC, Intel Xeon).", "r²SCAN bands and permittivity of a strained layer in the DFT code, 2 runs (20 atoms): 207 to 533 s each on 16 vCPUs (Intel Xeon).", "r²SCAN, HSE06, dielectric-dependent hybrid and spin–orbit levels of a strained layer in the DFT code, 2 runs (20 atoms): 233 to 369 s each on 16 vCPUs (AMD EPYC, Intel Xeon).", "r²SCAN relaxation of the superlattice (120 atoms): 1,454 s on 16 vCPUs (Intel Xeon).", "r²SCAN levels of a strained layer in the DFT code, without and with spin–orbit coupling (20 atoms): 18 s on 32 vCPUs (Intel Xeon).", "dielectric-dependent hybrid levels of a strained layer in the DFT code, without and with spin–orbit coupling (20 atoms): 33 s on 32 vCPUs (AMD EPYC)."]}